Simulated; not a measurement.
{"formula": "NaPb2VF8", "space_group": "P-1", "property": "effective masses", "method": {"name": "r²SCAN+U without spin–orbit coupling or phonons, as the bare bands' conductivity masses, averaged over each edge's carriers at 300 K", "program": "The DFT code and BoltzTraP2 26.3.1"}, "notes": ["A carrier's mass is the harmonic mean over directions.", "The distance to the next band is the least at one k-point, among the states within 0.1 eV of the edge.", "The moments are held in their order, which a real crystal may have lost at 300 K. Another order, even of nearly the same energy, can halve or double a heavy mass.", "Values are capped at 50 mₑ. A heavier mass is only rough, and the interpolation's noise can make it far too light.", "These masses can depend strongly on the U, and with the same U two codes differed by a quarter in one of our tests. Real carriers in such a crystal may hop as small polarons, which are left out.", "The remaining notes are on the crystal's structure and ground state.", "In our tests on five chlorides and bromides, the gap in r²SCAN with a U was up to 1.5 eV too narrow. We have tested no fluoride, whose gap may be several eV too narrow.", "r²SCAN+U can choose the wrong magnetic order, or give one to a crystal that really has none."], "caution": "Some of these results are doubtful; see the notes after them.", "structure": {"cell": {"a": 4.395, "b": 5.567, "c": 7.284, "alpha": 87.2, "beta": 88.56, "gamma": 89.35}, "sites": [["Na", "1a", 0, 0, 0], ["Pb", "2i", 0.3669, 0.5037, 0.7498], ["V", "1b", 0, 0, 0.5], ["F", "2i", 0.2152, 0.235, 0.3223], ["F", "2i", 0.2288, 0.0545, 0.7159], ["F", "2i", 0.252, 0.728, 0.4406], ["F", "2i", 0.274, 0.6693, 0.0453]], "relaxed_in": "r²SCAN+U (U = 1 eV on V)", "starting_structure": "a calculated one from the Alexandria database"}, "values": {"electron_mass_mₑ": "over 50", "electron_masses_by_direction_mₑ": {"along b": 34, "normal to the ab plane": "over 50", "normal to the bc plane": "over 50"}, "electron_density_of_states_mass_mₑ": 22, "effective_density_of_conduction_states_at_300_K_per_cm3": 2.5e+21, "distance_to_the_next_conduction_band_of_its_spin_eV": 1.17, "hole_mass_mₑ": "over 50", "hole_masses_by_direction_mₑ": {"along b": 19, "normal to the bc plane": "over 50", "at 2° from the normal to the ab plane": "over 50"}, "hole_density_of_states_mass_mₑ": 20, "effective_density_of_valence_states_at_300_K_per_cm3": 2.2e+21, "distance_to_the_next_valence_band_of_its_spin_eV": 0.04}, "ground_state": {"method": "r²SCAN+U", "program": "dft", "energy_above_hull_meV_per_atom": 48, "magnetic_order": "antiferromagnetic"}, "notes_on_the_results": {"notes": ["Electrons: 34.0 mₑ along b, 670 normal to the ab plane and 1600 normal to the bc plane, with a harmonic mean of 95. Their density-of-states mass, with all bands and valleys, is 21.6 mₑ. At the edge's own wavevector, the next band of its spin lies 1.17 eV higher. Among the states within 0.1 eV of the edge, that vertical distance is no smaller.", "Holes: 18.7 mₑ along b, 520 normal to the bc plane and 750 at 2° from the normal to the ab plane, with a harmonic mean of 53. Their density-of-states mass, with all bands and valleys, is 19.5 mₑ. At the edge's own wavevector, the next band of its spin lies 0.06 eV lower. Among the states within 0.1 eV of the edge, that vertical distance falls to about 0.04 eV.", "The gap of these bands, 1.92 eV, is well under HSE06's, 3.65, but HSE06 can overstate the gaps of such compounds, so either may be the nearer.", "The magnetic cell is twice as large as the crystal's primitive cell. That folds the bands, so the next band can be the same one, brought from another wavevector.", "The remaining notes are on the crystal's structure and ground state.", "The crystal's relaxation moved far from the starting structure.", "Against the structure on which the magnetic orders were first compared, the lowest one's relaxation strains the crystal by up to 2.9% and shifts atoms by up to 0.12 Å."], "on_the_method": {"known_error": "We have no test on magnets or on bands as narrow as its electrons' and holes', whose masses depend strongly on the functional and the U, and whose real carriers often hop as small polarons."}}, "run_times": {"this_property": ["r²SCAN+U single point with band energies, 4 runs (24 atoms, 120 k-points, spin-polarised): from 43 s to 89 s (both of those: bands at 320 k-points) on 16 vCPUs, summing to 4.5 min.", "BoltzTraP2, band interpolation and Boltzmann transport (24 atoms, 6 bands, 74 irreducible k-points): 3 s on 4 vCPUs (Intel Xeon).", "Together these used 72 vCPU-minutes."]}}